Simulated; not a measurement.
{"material": "amorphous Zr₂Al₂O₇", "defect": "V in place of Zr", "method": "These results are calculated by density functional theory, in the hybrid HSE06 unless a key names another functional. The film is modelled by 6 periodic cells, with no surface, which were chosen from 8 for a low energy and a wide gap. First the learned potential PET-MAD-S 1.6 quenched them from the melt at about 60 K/ps, with springs to keep hot anions from pairing. r²SCAN then aged each by keeping whichever of over 100 local disturbances lowered it, and r²SCAN+rVV10 relaxed it to zero stress. Plain r²SCAN then relaxed its atoms once more. Each site is a random Zr atom of a cell. The film only relaxes about the defect, and isn't melted or annealed with it, so an impurity that was there during growth may be bonded otherwise. Our plane-wave PAW DFT code relaxed each charge at fixed volume and spin, first in r²SCAN (500 eV) from distorted starts and from the neighbouring charges' structures, and then in HSE06 (450 eV) from the best of those, at Γ. Spin–orbit coupling and zero-point motion are left out. Charged cells have Kumagai and Oba's correction, and vertical levels that of Gake et al., both in our own code, with the film's dielectric constants from perturbation theory in r²SCAN, at Γ in one to three of its cells.", "known_error": "In our tests, mostly on vacancies, H and main-group guests in oxides and nitrides, a site's thermodynamic level in HSE06 moved by 0.05 eV in VASP at the same structures (root mean square), by 0.2 in a cell four times as large, and by 0.2 with 60% more starts, which moved a mean of six sites by 0.1. Most hardly moved, and a few by 1 eV or more. Those starts moved HSE06's vertical levels by 0.4 eV, and formation energies in both HSE06 and r²SCAN by 0.2, apart from two sites in Si₃N₄. Where we compared them, HSE06's gaps of such cells lay from about 1.5 eV under measured ones (SiO₂ and AlN) to about 1 over (Nb₂O₅), so whether a level near an edge is in a real film's gap isn't settled.", "check_against_measurements": "In HSE06, eleven vertical levels in amorphous oxides were 0.9 eV from measured absorption, photoemission and detrapping energies (root mean square), which misses our bar of 0.6, though an absorption also has the attraction that these leave out. The error in a change was 1.2 eV, against 2.1 for predicting none. HSE06's thermodynamic levels in two silicate glasses failed against redox potentials in melts: under 80% of pairs were in order, and changes were worse than predicting none. A melt compensates each charge and these cells don't, and the errors follow the defect's charge, by about 1 eV for each unit.", "definitions": "A level is the Fermi level at which two relaxed charges are equal in energy, whatever barrier lies between them. A vertical level keeps the atoms of its first charge, and has no attraction between electron and hole. Each method's edges are its own highest filled and lowest empty levels of the same cell with nothing added. They can be tail states, and they and the film's own traps can lie on the miscoordinated atoms that a fast quench leaves. U is the level at which a charge gains an electron less that at which it loses one. It is given only at sites where every carrier is on or beside the defect, and the spin on the V changes in both steps with no bond between anions made or broken, so its mean needn't be the difference of the mean levels. A carrier counts as spread if under about half of it lies in a sphere of 15 atoms' volume. So small a cell can't hold a shallow, hydrogen-like state. A state with no unpaired electron is spin-restricted. Each method has its own state of each charge, which is the lowest that it found, except that one with a spread carrier has to be 0.7 eV lower to count, and one with a carrier trapped elsewhere 0.5 eV. Charges that weren't tried can be lower, as the film itself can trap further carriers. A bond is any contact within 0.45 Å of the covalent radii's sum that no third atom bridges at over 80°. Formation energies have the Fermi level at the method's own valence edge, and exchange atoms with bcc V and ω-Zr. They leave out what the glass itself gained, where undoing the defect shows a gain. If the V held all the change, its formal valence would be the charge plus 4. An atom's spin or share is that in its Voronoi cell.", "charges_tried": ["+1", "0", "−1", "−2"], "site": "3 of 6", "place_angstrom": [9.77, 0.45, 11.0], "bonds_of_the_Zr_that_was_there_in_r2scan": "O at 2.06, O at 2.10, O at 2.11, O at 2.12, O at 2.22, O at 2.26, O at 2.29 Å", "the_host_cells_atoms_by_number_of_bonds_in_r2scan": {"Al": {"4": 6, "5": 11, "6": 3}, "O": {"2": 1, "3": 41, "4": 27, "5": 1}, "Zr": {"6": 5, "7": 9, "8": 6}}, "structure_before_relaxing_made_from_the_r2scan_host": {"lattice_angstrom": [[10.714, -0.112, -0.117], [-0.111, 10.955, 0.181], [-0.117, 0.184, 10.579]], "positions_angstrom": {"Al1": [8.22, 5.97, 4.53], "Al2": [-0.12, 9.54, 8.45], "Al3": [1.67, 11.92, 8.99], "Al4": [3.03, 5.37, 9.95], "Al5": [2.36, 6.04, 5.57], "Al6": [3.88, 1.42, 3.73], "Al7": [2.24, 8.37, 7.06], "Al8": [3.09, 9.42, 4.25], "Al9": [5.32, 5.04, 1.35], "Al10": [0.44, 10.5, 5.94], "Al11": [8.19, 6.18, 1.5], "Al12": [6.21, 10.92, 4.42], "Al13": [10.07, 7.25, 6.2], "Al14": [9.05, 4.87, 7.51], "Al15": [2.43, 8.72, 9.98], "Al16": [0.48, 9.7, 2.77], "Al17": [6.4, 0.67, 9.99], "Al18": [9.58, 0.92, 4.0], "Al19": [8.04, 8.99, 10.18], "Al20": [10.27, 1.46, 7.39], "O21": [3.46, 7.43, 6.14], "O22": [1.35, 4.75, 6.34], "O23": [5.18, 2.95, 7.46], "O24": [4.55, 4.38, 10.53], "O25": [7.58, 3.0, 1.59], "O26": [10.49, 10.19, 4.18], "O27": [0.03, 1.33, 9.42], "O28": [7.52, 8.66, 8.51], "O29": [3.18, 10.85, 3.2], "O30": [9.52, 5.05, 0.88], "O31": [9.71, 9.64, 9.77], "O32": [1.08, 7.31, 6.11], "O33": [3.54, 7.08, 9.63], "O34": [7.69, 10.77, 10.78], "O35": [8.66, 0.64, 7.5], "O36": [5.28, 4.23, 2.88], "O37": [8.04, 10.95, 4.48], "O38": [4.25, 8.09, 3.63], "O39": [9.62, 4.55, 9.16], "O40": [3.62, 9.01, 1.01], "O41": [9.45, 2.41, 0.06], "O42": [1.24, 5.3, 9.75], "O43": [9.86, 9.13, 6.68], "O44": [9.32, 5.28, 5.77], "O45": [4.66, 10.03, 5.07], "O46": [3.22, 2.28, 2.34], "O47": [9.79, 1.19, 2.27], "O48": [10.56, 1.17, 5.52], "O49": [6.85, 3.41, 5.56], "O50": [5.54, 9.14, 7.09], "O51": [0.85, 3.25, 1.36], "O52": [8.86, 7.26, 0.18], "O53": [2.43, 5.87, 3.78], "O54": [8.99, 2.66, 4.07], "O55": [9.31, 3.02, 7.04], "O56": [4.94, 0.8, 0.14], "O57": [1.74, 8.62, 3.27], "O58": [7.41, 7.53, 2.46], "O59": [2.77, 5.2, 1.28], "O60": [2.07, 10.51, 10.01], "O61": [8.18, 5.06, 3.06], "O62": [6.55, 6.13, 5.12], "O63": [6.73, 2.38, 9.48], "O64": [6.9, 5.35, 0.56], "O65": [1.14, 8.31, 8.6], "O66": [1.11, 2.54, 7.71], "O67": [3.78, 1.5, 5.49], "O68": [9.22, 7.45, 4.58], "O69": [6.28, -2.27, 10.36], "O70": [6.42, 0.61, 5.99], "O71": [7.17, 8.8, 5.33], "O72": [0.19, 4.42, 3.54], "O73": [3.35, 1.3, 7.99], "O74": [9.58, 9.36, 1.94], "O75": [1.88, 2.93, 4.71], "O76": [3.47, 9.21, 8.28], "O77": [1.38, 7.54, 0.54], "O78": [9.65, 6.64, 7.86], "O79": [4.77, 6.65, 1.66], "O80": [1.06, -0.05, 1.41], "O81": [2.39, 2.13, 10.19], "O82": [5.61, 6.62, 7.51], "O83": [6.43, 9.87, 2.97], "O84": [0.66, 10.96, 7.73], "O85": [7.36, 4.45, 8.02], "O86": [3.86, 4.81, 5.86], "O87": [3.2, 4.16, 8.53], "O88": [5.94, 11.2, 8.5], "O89": [2.13, 9.81, 5.86], "O90": [5.67, 1.46, 3.52], "Zr91": [3.04, 0.32, 0.98], "Zr92": [10.71, 3.5, 5.26], "Zr93": [5.72, 4.83, 6.61], "Zr94": [4.5, 0.0, 6.83], "Zr95": [7.2, 2.18, 7.24], "Zr96": [2.76, 7.1, 2.16], "Zr97": [7.54, 9.91, 7.02], "Zr98": [5.23, 8.06, 8.8], "Zr99": [9.63, 3.32, 2.13], "Zr100": [2.14, 3.94, 2.8], "Zr101": [8.36, 9.04, 3.54], "Zr102": [10.45, 6.58, 9.86], "Zr103": [5.53, 8.5, 1.83], "Zr104": [5.37, 7.84, 5.46], "Zr105": [7.83, 4.01, 10.19], "Zr106": [4.36, 2.7, 9.4], "Zr107": [0.49, 3.38, 9.95], "Zr108": [6.79, 3.18, 3.46], "Zr109": [2.87, 3.12, 6.61], "V110": [9.77, 0.45, 11.0]}}, "gap_in_hse06_ev": 5.06, "gap_in_r2scan_ev": 3.94, "levels": [{"charges": "+1/0", "above_valence_edge_in_hse06_ev": 1.74, "below_conduction_edge_in_hse06_ev": 3.32, "above_valence_edge_in_r2scan_ev": 1.44}, {"charges": "0/−1", "above_valence_edge_in_hse06_ev": 2.27, "below_conduction_edge_in_hse06_ev": 2.79, "above_valence_edge_in_r2scan_ev": 1.91}, {"charges": "−1/−2", "above_valence_edge_in_hse06_ev": 4.33, "below_conduction_edge_in_hse06_ev": 0.73, "above_valence_edge_in_r2scan_ev": 3.7}], "vertical_levels": [{"from_charge": "+1", "to_charge": "0", "above_valence_edge_in_hse06_ev": 2.99, "below_conduction_edge_in_hse06_ev": 2.07}, {"from_charge": "0", "to_charge": "+1", "above_valence_edge_in_hse06_ev": 0.44, "below_conduction_edge_in_hse06_ev": 4.62}, {"from_charge": "0", "to_charge": "−1", "above_valence_edge_in_hse06_ev": 3.94, "below_conduction_edge_in_hse06_ev": 1.13}, {"from_charge": "−1", "to_charge": "0", "above_valence_edge_in_hse06_ev": 0.97, "below_conduction_edge_in_hse06_ev": 4.1}, {"from_charge": "−2", "to_charge": "−1", "above_valence_edge_in_hse06_ev": 3.08, "below_conduction_edge_in_hse06_ev": 1.99}], "u_by_charge_in_hse06_ev": {"0": 0.53, "−1": 2.05}, "states_in_hse06": [{"charge": "+1", "unpaired_electrons": 0, "lowest_of_the_charges_tried_at_fermi_levels": "below 1.74 eV", "formation_energy_in_r2scan_ev": 2.94, "correction_included_in_hse06_ev": -0.04, "bonds_of_the_added_V": "O at 1.65, O at 1.82, O at 1.82, O at 1.83, O at 2.18, O at 2.25 Å", "unpaired_electrons_tried_in_either_method": [0], "starts": {"HSE06": 1, "r²SCAN": 8}, "largest_force_ev_per_angstrom": 0.046, "relaxed_positions_of_atoms_that_moved_over_0.15_angstrom": {"Al2": [-0.47, 9.51, 8.5], "Al15": [2.27, 8.69, 10.06], "Al16": [0.54, 9.53, 2.9], "Al17": [6.53, 0.75, 10.07], "Al18": [9.64, 0.84, 3.88], "Al20": [10.17, 1.51, 7.23], "O27": [0.1, 1.15, 10.11], "O28": [8.37, 9.09, 8.49], "O31": [9.97, 9.68, 10.17], "O33": [3.39, 7.03, 9.59], "O41": [9.45, 2.64, -0.04], "O43": [9.91, 9.16, 6.52], "O45": [4.69, 9.94, 5.22], "O47": [9.71, 0.93, 2.03], "O50": [5.8, 9.16, 7.34], "O54": [9.07, 2.56, 3.89], "O55": [9.29, 3.08, 6.9], "O56": [5.03, 0.82, 0.27], "O57": [1.82, 8.5, 3.4], "O65": [0.98, 8.37, 8.66], "O66": [0.88, 2.44, 8.08], "O69": [6.34, -2.26, 10.19], "O74": [9.68, 9.18, 2.05], "O80": [1.11, -0.24, 1.5], "O84": [0.4, 10.99, 7.9], "O87": [3.04, 4.02, 8.58], "O88": [5.72, 11.49, 8.6], "Zr92": [10.67, 3.55, 5.12], "Zr97": [7.67, 9.97, 6.86], "Zr98": [5.03, 7.99, 8.86], "V110": [10.09, 0.12, 11.16]}}, {"charge": "0", "unpaired_electrons": 1, "carriers": "on or beside the defect", "lowest_of_the_charges_tried_at_fermi_levels": "above 1.74 eV and below 2.27 eV", "formation_energy_in_r2scan_ev": 4.38, "bonds_of_the_added_V": "O at 1.85, O at 1.88, O at 1.88, O at 1.93, O at 2.18, O at 2.19 Å", "atoms_with_most_spin": [{"atom": "V110", "spin": 0.98}], "other_minima": [{"uncorrected_energy_over_this_in_hse06_ev": 0.09, "unpaired_electrons": 1}], "unpaired_electrons_tried_in_either_method": [1], "starts": {"HSE06": 2, "r²SCAN": 10}, "largest_force_ev_per_angstrom": 0.031, "relaxed_positions_of_atoms_that_moved_over_0.15_angstrom": {"Al2": [-0.46, 9.53, 8.5], "Al15": [2.27, 8.71, 10.04], "Al19": [8.16, 9.12, 10.26], "O27": [0.05, 1.26, 9.77], "O28": [8.37, 9.07, 8.48], "O31": [9.98, 9.75, 10.13], "O41": [9.42, 2.6, 0.02], "O43": [9.91, 9.15, 6.52], "O45": [4.68, 9.96, 5.21], "O47": [9.71, 1.02, 2.09], "O50": [5.79, 9.15, 7.32], "O54": [9.03, 2.59, 3.94], "O65": [0.99, 8.38, 8.64], "O66": [1.01, 2.5, 7.91], "O69": [6.35, -2.26, 10.19], "O84": [0.46, 10.98, 7.83], "O88": [5.79, 11.46, 8.57], "Zr97": [7.67, 9.97, 6.86], "Zr98": [5.04, 7.99, 8.86], "V110": [10.0, 0.24, 11.11]}}, {"charge": "−1", "unpaired_electrons": 2, "carriers": "on or beside the defect", "lowest_of_the_charges_tried_at_fermi_levels": "above 2.27 eV and below 4.33 eV", "formation_energy_in_r2scan_ev": 6.29, "correction_included_in_hse06_ev": 0.23, "bonds_of_the_added_V": "O at 2.03, O at 2.07, O at 2.09, O at 2.10, O at 2.18, O at 2.23, O at 2.30 Å", "atoms_with_most_spin": [{"atom": "V110", "spin": 1.88}], "unpaired_electrons_tried_in_either_method": [0, 2], "starts": {"HSE06": 1, "r²SCAN": 16}, "largest_force_ev_per_angstrom": 0.027}, {"charge": "−2", "unpaired_electrons": 3, "carriers": "on or beside the defect", "lowest_of_the_charges_tried_at_fermi_levels": "above 4.33 eV", "formation_energy_in_r2scan_ev": 9.99, "correction_included_in_hse06_ev": 0.7, "bonds_of_the_added_V": "O at 2.11, O at 2.18, O at 2.19, O at 2.20, O at 2.20, O at 2.29 Å", "atoms_with_most_spin": [{"atom": "V110", "spin": 2.71}], "other_minima": [{"uncorrected_energy_over_this_in_hse06_ev": 0.53, "unpaired_electrons": 1, "carriers": "some trapped elsewhere in the film"}], "unpaired_electrons_tried_in_either_method": [1, 3], "starts": {"HSE06": 2, "r²SCAN": 11}, "largest_force_ev_per_angstrom": 0.038, "relaxed_positions_of_atoms_that_moved_over_0.15_angstrom": {"O31": [9.72, 9.49, 9.72], "O41": [9.44, 2.57, 0.07], "O74": [9.64, 9.2, 2.01], "V110": [9.86, 0.13, 11.04]}}]}